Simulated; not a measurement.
{"formula": "KRhF6", "space_group": "R-3", "property": "magnetic ground state among collinear orders", "method": {"name": "r²SCAN", "program": "dft", "known_error": "On insulators without a U in our tests, it told rightly whether a magnet has a net moment or is an antiferromagnet in 124 of 135, missed measured ordered moments by 0.4 μB on average, and gave an order to 9 of 22 that really have none. Its competing phases and elements may have used one too. Put on one zero, their energies agreed within 0.13 meV per atom in nine of ten, but about one magnetic run in fifty ended in another state."}, "notes": ["The moments are spins alone, and a site's is that within a sphere whose radius is about 0.4 of its atom's shortest bond. That holds only a third to three quarters of a 4d or 5d ion's spin."], "caution": "Some of these results are doubtful; see the notes after them.", "structure": {"cell": {"a": 7.405, "c": 7.244}, "sites": [["K", "3a", 0, 0, 0], ["Rh", "3b", 0, 0, 0.5], ["F", "18f", 0.0639, 0.2288, 0.651]], "relaxed_in": "r²SCAN", "starting_structure": "a calculated one from the Materials Project"}, "values": {"magnetic_order": "antiferromagnetic", "kind_of_order_is_decided_in_this_method": true, "net_moment_μB_per_formula_unit": 0.0, "site_moments_μB": {"Rh": [1.0, -1.0], "F": [0.12, -0.12, 0.09, -0.09]}, "list_of_orders": [{"order": "spins opposed in all of the Rh–Rh pairs at 4.91 Å, none at 6.44 Å and none at 7.41 Å", "energy_meV_per_magnetic_atom": -2.3}, {"order": "spins opposed in 5/6 of the Rh–Rh pairs at 4.91 Å, 1/3 at 6.44 Å and 1/3 at 7.41 Å", "energy_meV_per_magnetic_atom": -2.0}, {"order": "the ground state's order (spins opposed in 2/3 of the Rh–Rh pairs at 4.91 Å, 2/3 at 6.44 Å and 2/3 at 7.41 Å)", "energy_meV_per_magnetic_atom": -1.9}, {"order": "spins opposed in 2/3 of the Rh–Rh pairs at 4.91 Å, 1/3 at 6.44 Å and 2/3 at 7.41 Å", "energy_meV_per_magnetic_atom": -1.6}, {"order": "parallel spins", "energy_meV_per_magnetic_atom": 0}]}, "ground_state": {"method": "r²SCAN", "program": "dft", "energy_above_hull_meV_per_atom": 0}, "notes_on_the_results": {"notes": ["By their coarse meshes of k-points, the list's energies can be several meV off.", "Spins are opposed in 2/3 of the Rh–Rh pairs at 4.91 Å and in 2/3 at 6.45 Å. The spins form alternating (110) layers, 3.7 Å apart.", "This is the lowest state found from ten collinear starts. The list's distances and energies, per Rh, are from rougher runs with fewer k-points, on the structure to which parallel spins first relaxed. With the two compared states relaxed and with the full k-points, this state lies 3.7 meV per Rh below parallel spins. The order that is lowest in the list has no final run to set against this one, so the pattern of the opposed spins is in doubt. The list leaves out further states, from −1.5 up.", "Parallel spins gain 3.6 meV per Rh when they are relaxed from this order's own structure. The comparison of the orders is with that state, on a finer k-mesh than the other final runs', on whose own mesh it lies 3.7 meV per Rh above this one.", "In its magnetic order, a distortion strains the crystal by up to 1.1% and shifts atoms by up to 0.03 Å, which is averaged out in the structure that is given.", "Without a U, the gap in r²SCAN of a compound with moments on an open d shell can be several times too narrow.", "The ground state leaves out spin–orbit coupling, which is strong on Rh, and can change or remove the moments, and with them the order and any gap."]}}